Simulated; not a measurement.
{"formula": "CsBi4Te6", "space_group": "C2/m", "property": "relaxed structure and ground state", "method": {"name": "r²SCAN0", "program": "dft", "in_general": "The crystal is relaxed with density functional theory in a plane-wave PAW code, using r²SCAN0, a hybrid of r²SCAN with a quarter of exact exchange, with spin. DFT starts from a learned potential's guess (PET-MAD or PET-OMat) where that lies near the starting structure, and from the starting structure too where the guess goes far. A few collinear magnetic orders are tried wherever a moment survives, and the relaxation keeps the starting symmetry unless such an order lowers it. All this is at 0 K, for perfectly ordered crystals, without zero-point energy, spin–orbit coupling, a Hubbard U or long-range dispersion forces. Here r²SCAN relaxes each crystal first and searches its magnetic orders. r²SCAN0 then relaxes it again on a coarser k-mesh, and its energy is corrected to the usual mesh by the change that r²SCAN shows between the two. In HSE06, where we tested it, that leaves an error of about 2 meV per atom in an insulator, and up to 20 in a metal. Where both functionals give a crystal no moments and a gap of over 0.15 eV, and r²SCAN shows that the coarser mesh displaces its structure, that is corrected in the same way.", "caveats": ["r²SCAN0 is meant for wide gaps. In our tests, those that it put under 5 eV were 0.8 eV too wide on average.", "Spin–orbit coupling, which is left out, may narrow or close this gap. In our tests on 266 insulators with bismuth, pooled over methods from PBE and r²SCAN to hybrids and G₀W₀, it took 0.45 eV off the gap in the median, and up to 1.7."]}, "structure": {"cell": {"a": 52.337, "b": 4.393, "c": 14.713, "beta": 100.34}, "sites": [["Cs", "4i", 0.0563, 0, 0.0192], ["Cs", "4i", 0.3125, 0, 0.9838], ["Bi", "4i", 0.015, 0, 0.2986], ["Bi", "4i", 0.0411, 0, 0.6428], ["Bi", "4i", 0.1364, 0, 0.2597], ["Bi", "4i", 0.1643, 0, 0.5938], ["Bi", "4i", 0.2652, 0, 0.2465], ["Bi", "4i", 0.2872, 0, 0.5876], ["Bi", "4i", 0.3853, 0, 0.2213], ["Bi", "4i", 0.4102, 0, 0.5532], ["Te", "4i", 0.0824, 0, 0.2983], ["Te", "4i", 0.1068, 0, 0.6032], ["Te", "4i", 0.1238, 0, 0.9156], ["Te", "4i", 0.2039, 0, 0.264], ["Te", "4i", 0.225, 0, 0.5743], ["Te", "4i", 0.2392, 0, 0.8905], ["Te", "4i", 0.3241, 0, 0.2603], ["Te", "4i", 0.3446, 0, 0.5667], ["Te", "4i", 0.3758, 0, 0.8757], ["Te", "4i", 0.4416, 0, 0.2173], ["Te", "4i", 0.4652, 0, 0.5277], ["Te", "4i", 0.491, 0, 0.8414]], "relaxed_in": "r²SCAN0", "starting_structure": "a measured one from the Crystallography Open Database", "before_relaxation": {"space_group": "C2/m", "cell": {"a": 51.68, "b": 4.385, "c": 14.458, "beta": 101.48}, "sites": [["Cs", "4i", 0.0544, 0, 0.0091], ["Cs", "4i", 0.313, 0, 0.984], ["Bi", "4i", 0.015, 0, 0.2875], ["Bi", "4i", 0.0395, 0, 0.636], ["Bi", "4i", 0.1362, 0, 0.2502], ["Bi", "4i", 0.1627, 0, 0.5917], ["Bi", "4i", 0.2647, 0, 0.2411], ["Bi", "4i", 0.2876, 0, 0.5888], ["Bi", "4i", 0.3856, 0, 0.2222], ["Bi", "4i", 0.4115, 0, 0.5632], ["Te", "4i", 0.0799, 0, 0.2845], ["Te", "4i", 0.1043, 0, 0.6001], ["Te", "4i", 0.1235, 0, 0.921], ["Te", "4i", 0.202, 0, 0.2563], ["Te", "4i", 0.2249, 0, 0.5766], ["Te", "4i", 0.2396, 0, 0.9015], ["Te", "4i", 0.3245, 0, 0.2572], ["Te", "4i", 0.3467, 0, 0.5726], ["Te", "4i", 0.3772, 0, 0.891], ["Te", "4i", 0.4426, 0, 0.2194], ["Te", "4i", 0.4678, 0, 0.5388], ["Te", "4i", 0.4924, 0, 0.8594]]}}, "values": {"volume_Å3_per_atom": 37.82, "density_g_per_cm3": 6.92, "formation_energy_eV_per_atom": -0.44, "band_gap_eV": 1.48, "least_direct_gap_eV": 1.48, "magnetic_order": "none"}, "measured": ["Measured at an unlisted temperature: a = 51.680 Å, b = 4.385 Å, c = 14.458 Å and β = 101.48° (Lin et al., Dalton Transactions, 2016; COD 7039715). The relaxed volume is 3.6% larger. In the measured cell, the relaxed fractional coordinates put every atom within 0.26 Å of its measured place."], "notes_on_the_results": {"notes": ["Relaxed CsBi₄Te₆: space group C2/m, 44 atoms in the primitive cell, 37.82 Å³ per atom, 6.92 g/cm³", "Neighbours: Cs1 has 10 Te at 4.09 to 4.49 Å and 2 Cs at 4.39 Å. Cs2 has 9 Te at 3.84 to 4.21 Å. Bi1 has 5 Te (2 at 2.99, 2 at 3.39 and 1 at 3.53 Å) and 1 Bi at 3.21 Å. Bi2 has 5 Te (2 at 3.04, 2 at 3.31 and 1 at 3.59 Å) and 1 Bi at 3.21 Å. Bi3 has 6 Te (3 at 2.96 to 2.98 and 3 at 3.38 to 3.52 Å). Bi4 and Bi6 have 6 Te at 3.04 to 3.24 Å [BiTe₆ octahedron, angles 84 to 94°]. Bi5 and Bi8 have 6 Te at 2.96 to 3.48 Å [BiTe₆ octahedron, uneven bonds, angles 81 to 96°]. Bi7 has 6 Te (1 at 2.95, 2 at 2.96 and 3 at 3.36 Å). Te1 has 4 Bi (1 at 2.98, 2 at 3.07 and 1 at 3.53 Å) and 1 Cs at 4.09 Å. Te2, Te5 and Te8 have 6 Bi at 3.04 to 3.59 Å. Te3, Te6 and Te9 have 2 Bi at 2.96 Å (96° apart) and 3 Cs at 3.84 to 4.23 Å. Te4 has 4 Bi (2 at 3.07, 1 at 3.27 and 1 at 3.52 Å) and 2 Cs at 4.21 Å. Te7 has 4 Bi (1 at 3.05, 2 at 3.06 and 1 at 3.36 Å) and 1 Cs at 4.00 Å. Te10 has 3 Bi (1 at 2.95 and 2 at 3.04 Å) and 2 Cs at 4.13 Å. Te11 has 5 Bi (1 at 2.97, 2 at 3.31 and 2 at 3.39 Å). Te12 has 2 Bi at 2.99 Å (95° apart) and 4 Cs (2 at 4.12 and 2 at 4.49 Å).", "DFT ends in this structure both from the starting structure and from a learned potential's guess. Those two relaxations were in r²SCAN, from whose result r²SCAN0 went on.", "Formation energy: −0.440 eV per atom, from bcc Cs (space group Im-3m), rhombohedral Bi (space group R-3m) and trigonal Te (space group P3_121).", "Magnetism: no moments.", "r²SCAN had relaxed the crystal to 38.24 Å³ per atom.", "Band gap (r²SCAN0): 1.48 eV, direct, at Γ. Spin–orbit coupling, which is left out, may narrow or close this gap. In our tests on 266 insulators with bismuth, pooled over methods from PBE and r²SCAN to hybrids and G₀W₀, it took 0.45 eV off the gap in the median, and up to 1.7. On this structure r²SCAN's gap is 0.64 eV, and direct. r²SCAN0 is meant for wide gaps. In our tests, those that it put under 5 eV were 0.8 eV too wide on average."]}, "run_times": {"this_calculation": ["The learned potential PET-MAD, first guess at the structure, which DFT may not use (44 atoms): 12 s on 4 vCPUs (AMD EPYC).", "r²SCAN single point, 3 runs (44 atoms): from 27 s (10 k-points, spin-polarised) to 96 s (80 k-points) on 16 vCPUs (AMD EPYC), summing to 3.2 min.", "r²SCAN single point (44 atoms, 5 k-points): 40 s on 4 vCPUs (Intel Xeon).", "r²SCAN relaxation, 3 runs (44 atoms): from 49 s (40 k-points, 2 steps) to 2.9 min (40 k-points, 7 steps) on 16 vCPUs (AMD EPYC), summing to 5.0 min.", "r²SCAN0 relaxation (44 atoms, 5 k-points, 8 steps): 4.3 min on 32 vCPUs (AMD EPYC).", "r²SCAN single point with band energies, 5 runs (44 atoms, 40 k-points): from 40 s (bands at 10 k-points) to 98 s (bands at 18 k-points) on 16 vCPUs, summing to 6.1 min.", "r²SCAN0 single point (44 atoms, 10 k-points): 2.2 min on 32 vCPUs (AMD EPYC).", "r²SCAN0 single point with band energies (44 atoms, 10 k-points, bands at 3 k-points): 3.5 min on 32 vCPUs (AMD EPYC).", "Together these used 9.2 vCPU-hours."]}}